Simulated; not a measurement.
{"formula": "NbPd12Au3", "space_group": "P4/mmm", "property": "plasma frequency and Fermi velocity", "method": {"name": "r²SCAN", "program": "The DFT code and BoltzTraP2 26.3.1", "known_error": "In our tests on 28 metals, its plasma frequencies missed the measured ones by 13% in the median and were mostly too high, most of all in the magnets Fe and FeSn, at 1.7 and 2.6 times the measured."}, "notes": ["The sums over the Fermi surface are at 300 K, without spin–orbit coupling. The plasma frequency is Drude's, unscreened. All electrons are taken to have one mean free path λ, which isn't calculated. Correlations that make electrons heavier are left out.", "These are the figures of the magnetic order that is given, and can change much with that order."], "caution": "Some of these results are doubtful; see the notes after them.", "structure": {"cell": {"a": 3.956, "c": 15.829}, "sites": [["Nb", "1a", 0, 0, 0], ["Pd", "1c", 0.5, 0.5, 0], ["Pd", "1d", 0.5, 0.5, 0.5], ["Pd", "2h", 0.5, 0.5, 0.2476], ["Pd", "4i", 0, 0.5, 0.1191], ["Pd", "4i", 0, 0.5, 0.375], ["Au", "1b", 0, 0, 0.5], ["Au", "2g", 0, 0, 0.2492]], "relaxed_in": "r²SCAN", "starting_structure": "a calculated one from the Alexandria database"}, "values": {"plasma_frequency_eV": 3.79, "rms_fermi_velocity_1e5_m_per_s": 3.35, "resistivity_times_mean_free_path_1e-16_ohm_m2": 14.3, "lowest_plasma_frequency_eV": 3.11, "highest_plasma_frequency_eV": 4.08, "resistivity_times_mean_free_path_along_best_axis_1e-16_ohm_m2": 12.5, "resistivity_times_mean_free_path_along_worst_axis_1e-16_ohm_m2": 19.9, "spin_polarisation_of_current_percent": 2}, "ground_state": {"method": "r²SCAN", "program": "dft", "energy_above_hull_meV_per_atom": 22, "magnetic_order": "ferromagnetic", "kind_of_order_is_decided_in_this_method": false}, "notes_on_the_results": {"notes": ["The plasma frequency is 4.08 eV in the ab plane and 3.11 along c, with a root mean square of 3.79.", "The resistivity times λ is 12.5 × 10⁻¹⁶ Ω m² in the ab plane and 19.9 along c, with a harmonic mean of 14.3.", "The mean plasma frequency is 2.70 eV for the majority spin and 2.65 eV for the minority spin, which add in squares. In these sums the two spins have 0.33 and 0.43 states per eV and atom, with root-mean-square velocities of 3.65 and 3.10 × 10⁵ m/s. With one relaxation time, the current's spin polarisation is 2%, in favour of the majority spin.", "A check of the slopes at some points suggests that the interpolation makes the plasma frequency about 5% too low.", "The remaining notes are on the crystal's structure and ground state.", "The magnetic order is undecided, since the lowest states are too close to rank with confidence. DFT often gives a metal weak moments that the real one lacks, so this one's may not be real."]}, "run_times": {"this_property": ["r²SCAN single point with band energies, 74 runs (16 atoms, 1,152 k-points, spin-polarised): from 41 s (bands at 44 k-points) to 4.3 min (bands at 270 k-points) on 16 vCPUs, summing to 94 min.", "BoltzTraP2, band interpolation and Boltzmann transport, 5 runs (16 atoms): from 8 s (32 bands, 44 irreducible k-points) to 28 s (33 bands, 1,356 irreducible k-points) on 4 vCPUs (AMD EPYC), summing to 67 s.", "BoltzTraP2, band interpolation and Boltzmann transport, 2 runs (16 atoms, 33 bands): 80 s (3,750 irreducible k-points) and 8.6 min (10,008 irreducible k-points) on 32 vCPUs.", "Together these used 30 vCPU-hours."]}}